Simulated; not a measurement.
{"formula": "Rb4MgCd3Cl12", "space_group": "Im-3m", "property": "spin–orbit splittings at the band edges", "method": {"name": "r²SCAN with spin–orbit coupling", "program": "dft", "known_error": "In our tests on 11 semiconductors with no atom heavier than tellurium, r²SCAN's split-off energies were typically 5% under the measured ones (in Carrier and Wei, arXiv:cond-mat/0403409), while its gaps are usually too narrow, and its spin splittings have had only one test against measurement (Sakano et al., arXiv:1205.3005)."}, "notes": ["The bands, and so the gap, were made self-consistent with spin–orbit coupling, with no atom moved.", "The crystal has an inversion, which with time reversal keeps every level twofold, so no band's spins are split.", "The remaining notes are on the crystal's structure and ground state.", "The gap of a halide in r²SCAN+rVV10 is typically 25 to 35% too narrow, by our tests."], "structure": {"cell": {"a": 10.255}, "sites": [["Rb", "8c", 0.25, 0.25, 0.25], ["Mg", "2a", 0, 0, 0], ["Cd", "6b", 0, 0.5, 0.5], ["Cl", "12d", 0.25, 0, 0.5], ["Cl", "12e", 0.2435, 0, 0]], "relaxed_in": "r²SCAN+rVV10", "starting_structure": "a calculated one from the Alexandria database"}, "values": {"r²SCAN_gap_without_the_coupling_eV": 3.0, "r²SCAN_gap_with_the_coupling_eV": 3.0, "valence_top_at": "Γ", "conduction_bottom_at": "Γ", "valence_spin_splitting_meV": 0, "valence_spin_splitting_coefficient_α_eV_Å": 0, "conduction_spin_splitting_meV": 0, "conduction_spin_splitting_coefficient_α_eV_Å": 0}, "ground_state": {"method": "r²SCAN+rVV10", "program": "dft", "energy_above_hull_meV_per_atom": 21, "magnetic_order": "none"}, "notes_on_the_results": {"notes": ["Without the coupling, neither edge is a threefold level that lies clear of the other bands, so no split-off energy is given."]}, "run_times": {"this_property": ["r²SCAN single point, 2 runs (20 atoms): 9 s (3×3×3 k-mesh) and 12 s (5×5×5 k-mesh) on 4 vCPUs.", "r²SCAN single point with band energies (20 atoms, 3×3×3 k-mesh, bands at 22 k-points): 8 s on 16 vCPUs (Intel Xeon).", "r²SCAN single point with band energies (20 atoms, 3×3×3 k-mesh, bands at 2 k-points): 10 s on 4 vCPUs (AMD EPYC).", "r²SCAN+SOC single point with band energies (20 atoms, 3×3×3 k-mesh, with a search for the band edges): 86 s on 16 vCPUs (AMD EPYC).", "Together these used 27 vCPU-minutes."]}}